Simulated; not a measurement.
{"formula": "C24H12N2S2", "space_group": "P-1", "property": "orbital make-up of the electronic states", "method": {"name": "r²SCAN+rVV10, with Löwdin's projections of the states", "program": "our DFT code", "known_error": "In our tests on 61 crystals, our DFT code and VASP agreed within 0.05 eV on a centre and 1 point on a share nine times in ten, but another choice of orbitals often changes a share by 10 to 60% of itself, and typically moves a centre by 0.1 eV, or by 0.3 for an early metal's d and 0.7 for a metal's p."}, "notes": ["Our DFT code projects the states on free atoms' orbitals, made orthogonal by Löwdin's method, and our own script averages over energy, so counts and shares are approximate.", "A shell's centre is the mean energy of the middle 80% of its filled states, over all its element's atoms, and its marks are the means around their 10% and 90% points. Its count includes its share of the bonds, so a formally empty shell has one too.", "What a shell has below the lowest energy that is counted, as in the 2s bands of N, O and F, is left out, so its count can be short.", "Energies are from the valence-band top, and states are counted down to −12 eV. A shell may have gaps between its marks, so its centre is a mean and needn't be a level. Weight in a distant band can pull a mark far out, and the centre too.", "The shares of the highest filled and the lowest empty state are means over any states that are degenerate with them. Those within 0.3 eV can differ, since a flatter band nearby can outweigh that state.", "The rest of the states lies in shells that aren't named, such as most elements' outer s, or in no orbital, as between the atoms."], "caution": "The crystal's structure or ground state is in some doubt; see the notes after the results.", "values": {"filled_shells": {"C 2p": {"electrons_per_atom": 2.7, "centre_eV": -4.92, "lower_mark_eV": -9.7, "upper_mark_eV": -1.1}, "H 1s": {"electrons_per_atom": 0.7, "centre_eV": -5.97, "lower_mark_eV": -9.8, "upper_mark_eV": -3.1}, "N 2p": {"electrons_per_atom": 3.5, "centre_eV": -3.87, "lower_mark_eV": -5.0, "upper_mark_eV": -2.3}, "S 3p": {"electrons_per_atom": 3.6, "centre_eV": -3.74, "lower_mark_eV": -7.0, "upper_mark_eV": -0.9}}, "shares_within_0.3_eV_of_the_valence_band_top_percent": {"C 2p": 90, "S 3p": 6, "N 2p": 2, "the rest": 1}, "shares_within_0.3_eV_of_the_conduction_band_bottom_percent": {"C 2p": 73, "N 2p": 14, "S 3p": 10, "the rest": 3}, "shares_of_the_highest_filled_state_percent": {"C 2p": 89, "S 3p": 8, "N 2p": 1, "the rest": 1}, "shares_of_the_lowest_empty_state_percent": {"C 2p": 74, "N 2p": 14, "S 3p": 9, "the rest": 3}}, "structure": {"cell": {"a": 7.95, "b": 9.571, "c": 12.888, "alpha": 73.52, "beta": 72.74, "gamma": 72.86}, "sites": [["C", "2i", 0.0346, 0.2651, 0.0565], ["C", "2i", 0.0417, 0.2232, 0.7229], ["C", "2i", 0.0626, 0.8039, 0.0757], ["C", "2i", 0.0698, 0.2586, 0.9411], ["C", "2i", 0.0782, 0.821, 0.1751], ["C", "2i", 0.1543, 0.2388, 0.2787], ["C", "2i", 0.1272, 0.7936, 0.8855], ["C", "2i", 0.1634, 0.3179, 0.0763], ["C", "2i", 0.1931, 0.2547, 0.3723], ["C", "2i", 0.198, 0.3358, 0.1759], ["C", "2i", 0.1787, 0.8398, 0.9669], ["C", "2i", 0.2208, 0.8772, 0.1796], ["C", "2i", 0.2399, 0.6461, 0.6747], ["C", "2i", 0.2213, 0.3061, 0.8749], ["C", "2i", 0.2807, 0.3644, 0.3647], ["C", "2i", 0.2692, 0.604, 0.5752], ["C", "2i", 0.2378, 0.8251, 0.7809], ["C", "2i", 0.2869, 0.4461, 0.169], ["C", "2i", 0.2586, 0.7865, 0.6756], ["C", "2i", 0.3287, 0.4593, 0.2622], ["C", "2i", 0.316, 0.7027, 0.4747], ["C", "2i", 0.3068, 0.8848, 0.5739], ["C", "2i", 0.3339, 0.8433, 0.4743], ["C", "2i", 0.3209, 0.9093, 0.9234], ["H", "2i", 0.0942, 0.1484, 0.2843], ["H", "2i", 0.1552, 0.1808, 0.4518], ["H", "2i", 0.202, 0.5705, 0.7533], ["H", "2i", 0.2522, 0.4952, 0.5765], ["H", "2i", 0.313, 0.3738, 0.4379], ["H", "2i", 0.2806, 0.3075, 0.7877], ["H", "2i", 0.3222, 0.5225, 0.09], ["H", "2i", 0.3375, 0.6707, 0.3967], ["H", "2i", 0.3991, 0.5442, 0.255], ["H", "2i", 0.3204, 0.9947, 0.5734], ["H", "2i", 0.3687, 0.9206, 0.3959], ["H", "2i", 0.3841, 0.957, 0.964], ["N", "2i", 0.1418, 0.2595, 0.6399], ["N", "2i", 0.3409, 0.9212, 0.1814], ["S", "2i", 0.3227, 0.3594, 0.9515], ["S", "2i", 0.3951, 0.9168, 0.7851]], "relaxed_in": "r²SCAN+rVV10", "starting_structure": "a measured one from the Crystallography Open Database"}, "ground_state": {"method": "r²SCAN+rVV10", "program": "our DFT code", "energy_above_hull_meV_per_atom": 280, "magnetic_order": "none"}, "notes_on_the_results": {"notes": ["The remaining notes are on the crystal's structure and ground state.", "The crystal's relaxation moved far from the starting structure.", "Its volume ends 9% smaller and its cell's a ends 7% shorter than in the measured structure from which it began. The calculation leaves out thermal and zero-point expansion.", "In our tests on crystals of molecules, so narrow a gap in r²SCAN+rVV10 was typically 25 to 40% narrower than HSE06's, which may itself be too narrow."]}, "run_times": {"this_property": ["Our DFT code, r²SCAN+rVV10 single point with density of states (80 atoms, 36 k-points, 280-point k-mesh for the density of states): 7.3 min on 16 vCPUs (Intel Xeon)."]}}